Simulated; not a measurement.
{"property": "core-level binding energies and their shifts (XPS)", "surface": "bare NiSi(010), in the setting Pnma, whose b is the shortest axis", "species": "MoOCl4 (tetrachlorooxomolybdenum), after a reaction on the surface. It is split into Cl3MoO (bonded to the surface's Ni and Si) and Cl (bonded to the surface's Si). Within the adsorbate 1 Mo–Cl bond opened.", "structure_from": "r²SCAN+rVV10 in our DFT code relaxed it, after a search with a learned potential. That search was for the whole adsorbate and met this product on the way, so other products may lie lower, and the barrier to it wasn't calculated. In that functional it lies at -4.64 eV from the clean slab and the free adsorbate.", "series": ["Core levels of the products of the adsorption of compounds of Mo on bare NiSi(010), in the setting Pnma, whose b is the shortest axis, changing the ligands", "Core levels of the products of the adsorption of MoOCl4 on bare silicides and aluminides, changing the compound"], "slab": "The slab was cut from the bulk crystal, with 5 atomic layers. The lowest 2 are held at the bulk's places. Here its cell has 40 Ni, 40 Si, Mo, O and 4 Cl in all, on 1.13 nm², which makes 0.89 of the added species per nm². This five-layer slab takes a (1×2) distortion of up to 0.5 Å, which is calculated and not a measured one, and an adsorbate can change it. The clean face is metastable, as a rearranged form of a slab of 80 atoms lies about 0.1 eV lower in r²SCAN+rVV10.", "definition": "A binding energy is the energy that takes one electron out of that atom's core shell, with the other electrons relaxed and the nuclei held, as in the main line of an X-ray photoelectron spectrum (XPS). It counts from the Fermi level. For a shift from a gas, the clean face's work function is added. A shift is this line less the other, so that a positive one is a higher binding energy. Its initial-state part is the change in the depth of the shell's Kohn–Sham level without a hole, and its final-state part is the rest, which is negative where the hole is better screened. Satellites, multiplets and vibrations are left out.", "method": "Plane-wave PAW DFT in VASP 6.6.1, in r²SCAN, RPBE and PBEsol, all on that one structure, with a cutoff of 450 eV, real-space projectors, Gaussian smearing of 0.15 eV, a shifted 3×3 mesh, and the Coulomb kernel cut off across the vacuum. The PAW files are Ni, Si_GW, Mo_sv, O and Cl_GW. Each energy is the difference of two self-consistent total energies, with and without the hole (ΔSCF). The hole is spherical and has no spin, and the rest of the core is frozen. The runs have no spin. The electron goes to the Fermi level. Our own classical correction, for a charge and its mirror image with the calculated dipole, takes out the repulsion of the hole's periodic images. Charges are Bader's, from critic2, and count the hole's own. They're only a rough guide to a shift, since a hole makes its atom's basin swell, and the border between two atoms of one element moves easily. So a species' gain of Bader electrons overstates what the hole draws from the slab, most of all where its atom is bonded to the surface. A bond here is a distance within about 0.4 Å of the sum of two covalent radii.", "scale": "The calculation gives only differences, so each functional is made to match one measured line of each element, which no shift depends on: Mo 3d5/2 at 227.9 eV from the Fermi level in molybdenum (as given by the X-Ray Data Booklet); Cl 2p3/2 at 207.39 eV in HCl gas (as given by Beach, 1985); O 1s at 539.9 eV in H2O gas (as given by Ozaki et al., 2016); Ni 2p3/2 at 852.8 eV from the Fermi level in NiAl (as given by Hsu et al., 1988); Si 2p3/2 at 107.1 eV in SiH4 gas (our estimate from the 107.3 eV that Ozaki et al., 2016 give for Si 2p, which we take for the doublet's centre).", "known_errors": "Our lab check was on faces of metals, clean and with atoms or small molecules. r²SCAN missed 19 measured shifts of the substrate's own top atoms by 0.07 eV on average, or 20% of their mean size (RPBE by 0.06 eV and PBEsol by 0.06 eV), and by 0.1 at most, and had the right sign in 15 of the 15 of 0.2 eV or more. It missed 34 binding energies by 0.20 eV on average, or 0.05% (RPBE by 0.26 eV and PBEsol by 0.27 eV), and by 0.7 at most. In a change of those from one species or surface to another it missed by 0.29 eV, or 23% of the changes' mean size. That met our own marks. It had no case like this one, with such a species on this sort of substrate, so these values' errors may be larger. A transition metal's own line in a compound is less sure: r²SCAN missed 6 measured shifts of Ti, Cr, Fe and Co between gases by 0.45 eV on average, or 18% (HSE06 by 0.30 eV). The scale of Mo and Ni is set in a metallic crystal, and carries over to other materials less well. On such scales r²SCAN's binding energies of gases were off from measurements by -0.1 to +0.1 eV for Sn, -1.2 to -0.3 eV for Ti, -1.1 to -0.3 eV for Cr, +0.3 to +0.4 eV for Fe and +0.2 to +0.9 eV for Co (at most 0.3%), and no other element was tested. A distance between such a line and another element's has that error too, and shifts between like compounds should be surer. On the molecules by which we chose the PAW files, r²SCAN's shifts differed on average from those of all-electron PySCF, whose whole core relaxes, by 0.17 eV for Mo (3%; 4 molecules; 0.04 eV in the final-state part alone), 0.09 eV for Cl (3%; 7 molecules; 0.03 eV in the final-state part alone), 0.03 eV for O (2%; 8 molecules; 0.05 eV in the final-state part alone), 0.08 eV for Ni (8%; 3 molecules; 0.23 eV in the final-state part alone) and 0.18 eV for Si (7%; 6 molecules; 0.11 eV in the final-state part alone). In tests on Al, Cu or Ru, a line moved by 0.02 eV on average and 0.07 at most with the holes twice as far apart, at the same coverage (6 holes, in PBEsol); by 0.01 eV on average and 0.02 at most with a finer k-mesh (6 holes, in PBEsol); by 0.04 eV on average and 0.14 at most with a cutoff of 600 eV and exact projectors (6 holes, in r²SCAN). At the top of a tall species the holes' distance moved one by 0.11 eV. No thicker slab of a metal was tested. No shift of a surface species from a free molecule was checked against measurements, and such a one also has the error of the face's vacuum level. The lines are for this coverage, and include the field of the species in the other cells. In three PBEsol tests outside metals, a quarter of the coverage moved a line by 0.14 to 0.37 eV, or 14 to 27% of the species' change to the vacuum level. A line also depends on its structure: bonds 0.02 Å shorter moved one molecule's Hf 4f by 0.22 eV.", "substrate": {"about": "Its own lines are of a hole in a supercell of 96 atoms of the bulk crystal, at the slab's calculated lattice. The scales' crystals have lattices of their own, so even a pure metal's line can differ a little from the one that sets its scale.", "binding_energy_eV": {"Ni 2p3/2": {"r²SCAN": 853.74, "RPBE": 853.68, "PBEsol": 853.66}, "Si 2p3/2": {"r²SCAN": 99.57, "RPBE": 99.68, "PBEsol": 99.77}}, "clean_face's_work_function_eV": {"r²SCAN": 4.72, "RPBE": 4.54, "PBEsol": 4.73}, "work_function_with_the_species_in_r²SCAN_eV": 5.42}, "lines": [{"line": "Mo 3d5/2", "atom": "Mo1", "which_is": "Mo in Cl3MoO, bonded to O and 3 Cl, and to Si of the surface", "atoms_like_it_with_itself": 1, "bond_lengths_ang": {"O": [1.88], "Cl": [2.25, 2.44, 2.44], "surface Si": [2.43]}, "height_over_the_clean_face's_outermost_heavy_atom_ang": 2.0, "binding_energy_eV": {"r²SCAN": 228.57, "RPBE": 228.48, "PBEsol": 228.47}, "shifts": [{"from": "free MoOCl4's Mo bonded to O and 4 Cl", "eV": {"r²SCAN": -6.79, "RPBE": -6.54, "PBEsol": -6.34}, "initial-state_part_in_r²SCAN_eV": -3.21, "final-state_part_in_r²SCAN_eV": -3.58}], "in_r²SCAN": {"bader_charge_without_and_with_the_hole_e": [1.47, 1.05], "species'_gain_of_bader_electrons_with_the_hole": 1.23, "correction_for_the_hole's_images_already_included_eV": 0.0}}, {"line": "Cl 2p3/2", "atom": "Cl2", "which_is": "Cl, bonded to Si of the surface", "atoms_like_it_with_itself": 1, "bond_lengths_ang": {"surface Si": [2.08]}, "height_over_the_clean_face's_outermost_heavy_atom_ang": 2.0, "binding_energy_eV": {"r²SCAN": 198.38, "RPBE": 198.41, "PBEsol": 198.44}, "shifts": [{"from": "free MoOCl4's Cl bonded to Mo", "eV": {"r²SCAN": -2.69, "RPBE": -2.73, "PBEsol": -2.64}, "initial-state_part_in_r²SCAN_eV": -0.8, "final-state_part_in_r²SCAN_eV": -1.89}], "in_r²SCAN": {"bader_charge_without_and_with_the_hole_e": [-0.74, -0.07], "species'_gain_of_bader_electrons_with_the_hole": 0.48, "correction_for_the_hole's_images_already_included_eV": -0.01}}, {"line": "O 1s", "atom": "O3", "which_is": "O in Cl3MoO, bonded to Mo, and to Si of the surface", "atoms_like_it_with_itself": 1, "bond_lengths_ang": {"Mo": [1.88], "surface Si": [1.67]}, "height_over_the_clean_face's_outermost_heavy_atom_ang": 1.5, "binding_energy_eV": {"r²SCAN": 530.4, "RPBE": 530.39, "PBEsol": 530.56}, "shifts": [{"from": "free MoOCl4's O bonded to Mo", "eV": {"r²SCAN": -4.0, "RPBE": -3.99, "PBEsol": -3.82}, "initial-state_part_in_r²SCAN_eV": -1.99, "final-state_part_in_r²SCAN_eV": -2.01}], "in_r²SCAN": {"bader_charge_without_and_with_the_hole_e": [-1.29, -0.85], "species'_gain_of_bader_electrons_with_the_hole": 0.75, "correction_for_the_hole's_images_already_included_eV": 0.0}}, {"line": "Cl 2p3/2", "atom": "Cl4", "which_is": "Cl in Cl3MoO, bonded to Mo, and to Ni of the surface", "atoms_like_it_with_itself": 2, "bond_lengths_ang": {"Mo": [2.44], "surface Ni": [2.29]}, "height_over_the_clean_face's_outermost_heavy_atom_ang": 2.3, "binding_energy_eV": {"r²SCAN": 198.04, "RPBE": 198.15, "PBEsol": 198.22}, "shifts": [{"from": "free MoOCl4's Cl bonded to Mo", "eV": {"r²SCAN": -3.03, "RPBE": -2.99, "PBEsol": -2.86}, "initial-state_part_in_r²SCAN_eV": -0.82, "final-state_part_in_r²SCAN_eV": -2.21}], "in_r²SCAN": {"bader_charge_without_and_with_the_hole_e": [-0.55, -0.02], "species'_gain_of_bader_electrons_with_the_hole": 0.67, "range_of_the_like_atoms'_initial-state_shifts_from_this_one_eV": [0.0, 0.05], "correction_for_the_hole's_images_already_included_eV": -0.01}}, {"line": "Cl 2p3/2", "atom": "Cl5", "which_is": "Cl in Cl3MoO, bonded to Mo", "atoms_like_it_with_itself": 1, "bond_lengths_ang": {"Mo": [2.25]}, "height_over_the_clean_face's_outermost_heavy_atom_ang": 4.0, "binding_energy_eV": {"r²SCAN": 197.97, "RPBE": 198.05, "PBEsol": 198.09}, "shifts": [{"from": "free MoOCl4's Cl bonded to Mo", "eV": {"r²SCAN": -3.1, "RPBE": -3.09, "PBEsol": -2.99}, "initial-state_part_in_r²SCAN_eV": -0.87, "final-state_part_in_r²SCAN_eV": -2.23}], "in_r²SCAN": {"bader_charge_without_and_with_the_hole_e": [-0.46, 0.03], "species'_gain_of_bader_electrons_with_the_hole": 0.83, "correction_for_the_hole's_images_already_included_eV": -0.06}}, {"line": "Ni 2p3/2", "atom": "Ni6", "which_is": "surface Ni bonded to 4 Si, and to Cl of the species", "atoms_like_it_with_itself": 2, "bond_lengths_ang": {"Si": [2.24, 2.25, 2.33, 2.37], "species Cl": [2.29]}, "height_over_the_clean_face's_outermost_heavy_atom_ang": 0.2, "binding_energy_eV": {"r²SCAN": 852.83, "RPBE": 852.8, "PBEsol": 852.81}, "shifts": [{"from": "the substrate's own line", "eV": {"r²SCAN": -0.91, "RPBE": -0.88, "PBEsol": -0.86}, "initial-state_part_in_r²SCAN_eV": -0.82, "final-state_part_in_r²SCAN_eV": -0.09}], "in_r²SCAN": {"bader_charge_without_and_with_the_hole_e": [-0.29, 0.06], "correction_for_the_hole's_images_already_included_eV": 0.0}}, {"line": "Si 2p3/2", "atom": "Si7", "which_is": "surface Si bonded to 4 Ni and Si, and to Cl of the species", "atoms_like_it_with_itself": 1, "bond_lengths_ang": {"Ni": [2.26, 2.36, 2.39, 2.44], "Si": [2.54], "species Cl": [2.08]}, "height_over_the_clean_face's_outermost_heavy_atom_ang": 0.1, "binding_energy_eV": {"r²SCAN": 99.77, "RPBE": 99.84, "PBEsol": 99.95}, "shifts": [{"from": "the substrate's own line", "eV": {"r²SCAN": 0.2, "RPBE": 0.17, "PBEsol": 0.19}, "initial-state_part_in_r²SCAN_eV": 0.14, "final-state_part_in_r²SCAN_eV": 0.06}], "in_r²SCAN": {"bader_charge_without_and_with_the_hole_e": [0.93, 0.17], "correction_for_the_hole's_images_already_included_eV": 0.0}}, {"line": "Si 2p3/2", "atom": "Si8", "which_is": "surface Si bonded to 4 Ni and Si, and to O of the species", "atoms_like_it_with_itself": 1, "bond_lengths_ang": {"Ni": [2.3, 2.37, 2.38, 2.43], "Si": [2.44], "species O": [1.67]}, "height_over_the_clean_face's_outermost_heavy_atom_ang": 0.0, "binding_energy_eV": {"r²SCAN": 99.81, "RPBE": 99.89, "PBEsol": 99.98}, "shifts": [{"from": "the substrate's own line", "eV": {"r²SCAN": 0.24, "RPBE": 0.21, "PBEsol": 0.22}, "initial-state_part_in_r²SCAN_eV": 0.03, "final-state_part_in_r²SCAN_eV": 0.21}], "in_r²SCAN": {"bader_charge_without_and_with_the_hole_e": [1.02, 0.38], "correction_for_the_hole's_images_already_included_eV": 0.0}}, {"line": "Si 2p3/2", "atom": "Si9", "which_is": "surface Si bonded to 4 Ni and Si, and to Mo of the species", "atoms_like_it_with_itself": 1, "bond_lengths_ang": {"Ni": [2.29, 2.4, 2.45, 2.51], "Si": [2.53], "species Mo": [2.43]}, "height_over_the_clean_face's_outermost_heavy_atom_ang": 0.2, "binding_energy_eV": {"r²SCAN": 98.73, "RPBE": 98.88, "PBEsol": 99.02}, "shifts": [{"from": "the substrate's own line", "eV": {"r²SCAN": -0.84, "RPBE": -0.8, "PBEsol": -0.75}, "initial-state_part_in_r²SCAN_eV": -0.8, "final-state_part_in_r²SCAN_eV": -0.04}], "in_r²SCAN": {"bader_charge_without_and_with_the_hole_e": [0.28, -0.52], "correction_for_the_hole's_images_already_included_eV": 0.0}}], "agreement_of_the_functionals": {"shifts_whose_sign_they_agree_on": 9, "shifts_whose_sign_they_disagree_on": 0, "their_mean_span": "0.13 eV, or 6% of the shifts' mean size"}, "clean_face's_top_atoms'_binding_energies_in_r²SCAN_eV": ["Si bonded to 4 Ni and Si, 0.0 Å deep: 98.99", "Ni bonded to 4 Si, 0.0 Å deep: 852.90", "Si bonded to 5 Ni, 0.0 Å deep: 99.49", "Ni bonded to 5 Si, 0.1 Å deep: 852.82", "Ni bonded to 6 Si, 1.4 Å deep: 853.49", "Si bonded to 6 Ni and Si, 1.7 Å deep: 99.35", "Ni bonded to 6 Si, 2.0 Å deep: 853.55"], "structure": {"about": "In Å, with z along the outward normal. The atoms with lines are numbered, and the rest of the species and the slab's nearest atoms follow.", "cell_ang": [[10.179, 0.0, 0.0], [0.0, 11.095, 0.0], [0.0, 0.0, 21.0]], "atoms": ["Mo1 0.00 0.00 0.00", "Cl2 -4.03 0.81 -0.01", "O3 1.58 0.87 -0.53", "Cl4 1.36 -2.02 0.20", "Cl5 -1.05 -0.58 1.90", "Ni6 2.06 -2.62 -1.89", "Si7 -3.89 1.54 -1.96", "Si8 1.32 1.60 -2.01", "Si9 -1.24 -1.01 -1.83", "Cl -0.95 2.24 0.15", "Si 3.02 -3.52 -3.70", "Si 3.77 -1.19 -2.23", "Ni -5.54 3.07 -2.09", "Ni -0.46 3.07 -1.92", "Ni -2.93 -2.54 -2.02", "Si 0.59 -1.69 -3.44", "Ni -5.40 0.54 -3.47", "Ni -0.28 0.54 -3.39", "Si 1.36 -4.86 -2.15", "Ni 2.16 3.82 -2.22", "Ni -2.82 -0.03 -3.42", "Ni 2.23 -0.05 -3.55", "Si 3.17 2.15 -3.50", "Ni -2.98 3.78 -2.20", "Ni -0.43 -3.36 -2.14", "Si -1.91 2.16 -3.43", "Ni 4.72 -3.30 -2.22", "Si 0.48 4.00 -3.71", "Si -4.55 4.05 -3.77", "Si -1.99 -3.50 -3.75", "Si 1.26 1.08 -5.28", "Si -3.78 1.06 -5.24", "Si -1.23 -0.56 -5.22", "Ni 2.14 -2.08 -5.30"]}, "run_times": ["the ground state of a slab in VASP, in PBEsol and then RPBE and then r²SCAN (86 atoms): 1,326 s on 16 vCPUs (AMD EPYC).", "a core hole of a slab in VASP, in PBEsol and then RPBE and then r²SCAN, 9 runs (86 atoms): 1,200 to 2,550 s each on 16 vCPUs (AMD EPYC, Intel Xeon)."]}